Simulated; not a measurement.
{"material": "amorphous C₉₀Si₁₀ at 3.299 g/cm³", "nominal_atomic_percent": {"C": 90.0, "Si": 10.0}, "how_its_cells_were_made": "Learned potentials (NEPs) cooled 6 melts of about 100 atoms (starting temperature 5300 to 6000 K) at 46 to 840 K/ps, at the stated density. Of several coolings of each, the amorphous one of lowest energy was annealed by the learned potential PET-MAD. The amorphous ones were 6 from NEP89. VASP, in r²SCAN+rVV10 without spin, then relaxed each glass's atoms at 0 K. Springs hindered gas molecules from forming while it was hot. The density is an input. So fast a quench leaves far more dangling bonds than a real film has, and the composition may really crystallise or unmix.", "cell": "Number 1 of 6. One cell's values scatter about the glass's.", "atoms_in_the_cell": {"C": 90, "Si": 10}, "structure": {"method": "A learned potential's quench, last relaxed in r²SCAN+rVV10 by our DFT code.", "cubic_cell_side_angstrom": 8.817, "positions_angstrom": {"C": [[4.63, 3.04, 4.35], [5.26, 1.77, 3.76], [6.54, 6.29, 1.38], [5.12, 6.2, 3.66], [7.31, 6.5, 4.16], [0.3, 4.93, 3.81], [0.04, 7.56, 2.6], [1.71, 3.82, 5.68], [5.41, 2.78, 6.53], [5.87, 5.7, 7.96], [3.14, 3.11, 2.47], [6.81, 5.72, 5.42], [1.38, 5.39, 1.86], [2.44, 5.99, 8.56], [3.22, 1.59, 2.45], [2.73, 5.66, 3.69], [5.02, 6.86, 1.11], [1.0, 3.21, 1.2], [4.97, 6.95, 8.34], [0.96, 1.6, 4.93], [5.59, 8.3, 4.65], [6.7, 8.69, 7.63], [4.06, 5.32, 3.05], [6.77, 2.39, 7.19], [4.32, 3.81, 3.12], [6.48, 5.88, 3.01], [8.02, 8.18, 1.52], [2.68, 5.12, 0.97], [4.16, 5.47, 1.51], [8.67, 6.36, 3.73], [6.39, 5.08, 0.52], [2.58, 3.54, 1.1], [5.76, 0.98, 4.89], [0.9, 7.14, 4.38], [2.07, 2.68, 4.82], [7.35, 1.03, 6.71], [8.37, 2.57, 3.06], [7.73, 4.34, 0.39], [0.38, 4.45, 5.23], [5.27, 4.29, 1.08], [5.89, 2.13, 2.42], [2.13, 6.99, 3.43], [1.95, 3.3, 3.35], [1.35, 0.61, 3.84], [5.42, 3.74, 5.36], [0.1, 4.47, 1.46], [0.98, 2.51, 2.54], [4.93, 3.16, 0.1], [7.3, 1.13, 5.14], [4.64, 5.04, 7.29], [7.36, 0.57, 1.36], [7.97, 3.35, 6.95], [4.85, 8.0, 2.06], [8.3, 2.25, 4.63], [5.35, 8.11, 7.28], [6.41, 0.73, 0.17], [4.91, 7.65, 3.39], [5.1, 7.46, 5.8], [6.42, 2.23, 8.65], [3.82, 1.22, 3.73], [8.05, 3.55, 5.43], [7.76, 7.09, 0.58], [0.32, 8.41, 3.84], [1.68, 1.2, 2.46], [4.64, 4.98, 5.81], [3.06, 2.97, 7.59], [8.21, 4.1, 2.87], [0.46, 2.62, 7.51], [7.85, 8.77, 4.46], [1.64, 4.77, 3.22], [6.94, 7.85, 4.39], [7.59, 2.76, 0.62], [6.78, 4.26, 4.89], [4.52, 3.54, 7.52], [6.76, 4.41, 3.21], [0.26, 7.85, 7.37], [4.28, 0.41, 7.05], [7.64, 7.42, 7.82], [1.7, 3.47, 7.16], [1.34, 6.91, 2.11], [8.06, 4.72, 7.71], [0.25, 2.33, 0.19], [3.56, 2.13, 4.93], [4.71, 1.49, 5.99], [7.14, 5.93, 7.14], [5.63, 3.64, 2.41], [7.37, 1.96, 2.03], [5.37, 6.1, 5.23], [3.68, 6.28, 7.77], [3.39, 2.74, 0.19]], "Si": [[4.79, 0.92, 1.4], [2.86, 5.24, 5.46], [0.46, 0.91, 6.73], [1.15, 7.31, 0.28], [2.95, 8.48, 4.09], [1.09, 0.67, 0.77], [1.06, 5.12, 7.52], [3.32, 7.74, 6.35], [2.95, 1.12, 8.1], [1.16, 6.9, 6.1]]}}, "density": {"method": "It's an input.", "g_per_cm3": 3.3}, "pressure": {"method": "The static pressure at that density, in r²SCAN+rVV10 by our DFT code.", "known_error": "It was within 1.5 GPa of VASP's in 19 films. It depends on the quench, and isn't a prediction of a deposited film's stress.", "gpa": 8.7}, "thermal_conductivity": {"method": "Calculated by the harmonic theory of Allen and Feldman, in r²SCAN+rVV10 without spin, by our plane-wave PAW DFT code. That relaxed the cell's atoms again at its volume, to 0.003 eV/Å, and found its force constants by perturbation theory, at 500 eV and the k-point (¼, ¼, ¼). They were interpolated to 4×4×4 wavevectors, with the long-ranged forces of the Born charges. A mode's diffusivity sums its couplings to the others by the heat flux, and we gave that sum's delta function a Gaussian's standard deviation of 2.9 meV, which is four spacings of the lower half of the modes. The modes have Bose–Einstein statistics, and the structure is frozen at every temperature. Anharmonicity, the long free paths of sound waves, any electrons' heat and a film's interfaces are left out.", "known_error": "It failed its check, and can read far too low. For 17 films of silicon nitride, silicon and carbon at room temperature, it gave a median 0.7 of the measured value, and 0.4 to 1.0 for eight in ten. It told them apart no better than one constant does. Hydrogenated silicon came out at a third of the measured value, and a bulk diamond-like carbon at under a tenth. Three carbon films read 0.8 to 1.5 at room temperature, and 0.4 to 0.9 at 100 K.", "cautions": ["Some of these results are doubtful; see the notes after them."], "at_300_k_w_per_m_k": 1.75, "along_x_y_and_z_at_300_k_w_per_m_k": [1.71, 1.82, 1.72], "by_temperature_w_per_m_k": {"100 K": 0.385, "150 K": 0.742, "200 K": 1.11, "250 K": 1.46, "300 K": 1.75, "400 K": 2.2, "500 K": 2.5, "600 K": 2.7}, "notes_on_the_results": {"cautions": ["In this cell, halving or doubling the Gaussian changes the value at 100 K by 33%."]}}, "dielectric_response": {"method": "Perturbation theory in r²SCAN+rVV10 by our DFT code, on a shifted 2×2×2 mesh, with the ions' part from the harmonic modes at Γ. One soft mode can dominate that part in a cell.", "known_error": "These weren't checked against measurements, and defect levels in a quenched cell's gap can inflate them. In 16 cells the electronic constant was a median 7% above that of a method in VASP, and the static one 11%. In this cell, the program warned that the k-points may be too few for this response.", "electronic_dielectric_constant": 10.9, "static_dielectric_constant": 14.0, "mean_born_charges_e": {"C": -0.24, "Si": 2.16}}, "run_times": ["r²SCAN+rVV10 relaxation, perturbation theory with a field and Allen–Feldman sums in our DFT code (100 atoms): 389 s on 16 vCPUs (AMD EPYC)."]}